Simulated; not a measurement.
{"formula": "C26H22N6S8", "space_group": "P-1", "property": "orbital make-up of the electronic states", "method": {"name": "r²SCAN+rVV10, with Löwdin's projections of the states", "program": "our DFT code", "known_error": "In our tests on 61 crystals, our DFT code and VASP agreed within 0.05 eV on a centre and 1 point on a share nine times in ten, but another choice of orbitals often changes a share by 10 to 60% of itself, and typically moves a centre by 0.1 eV, or by 0.3 for an early metal's d and 0.7 for a metal's p."}, "notes": ["Our DFT code projects the states on free atoms' orbitals, made orthogonal by Löwdin's method, and our own script averages over energy, so counts and shares are approximate.", "A shell's centre is the mean energy of the middle 80% of its filled states, over all its element's atoms, and its marks are the means around their 10% and 90% points. Its count includes its share of the bonds, so a formally empty shell has one too.", "What a shell has below the lowest energy that is counted, as in the 2s bands of N, O and F, is left out, so its count can be short.", "Energies are from the Fermi level, and states are counted down to −12 eV. A shell may have gaps between its marks, so its centre is a mean and needn't be a level. Weight in a distant band can pull a mark far out, and the centre too.", "Densities of states are of both spins, and are converged to about 5%, except beside narrow peaks and in dips. Those at the Fermi level are averaged over about 0.1 eV, so beside a steep edge they take in its tail.", "The rest of the states lies in shells that aren't named, such as most elements' outer s, or in no orbital, as between the atoms."], "caution": "The crystal's structure or ground state is in some doubt; see the notes after the results.", "values": {"filled_shells": {"C 2p": {"electrons_per_atom": 2.6, "centre_eV": -6.26, "lower_mark_eV": -10.0, "upper_mark_eV": -3.2}, "H 1s": {"electrons_per_atom": 0.6, "centre_eV": -6.07, "lower_mark_eV": -8.8, "upper_mark_eV": -4.1}, "N 2p": {"electrons_per_atom": 3.2, "centre_eV": -5.07, "lower_mark_eV": -8.4, "upper_mark_eV": -2.7}, "S 3p": {"electrons_per_atom": 3.8, "centre_eV": -4.51, "lower_mark_eV": -8.4, "upper_mark_eV": -1.4}}, "states_at_the_fermi_level_per_eV_per_atom": 0.047, "mean_states_per_eV_per_atom_in_ranges_from_the_fermi_level": {"−1.5 to 0 eV": 0.063, "−0.3 to 0 eV": 0.052, "0 to 0.3 eV": 0.082, "0 to 1.5 eV": 0.021}, "shares_at_the_fermi_level_percent": {"S 3p": 49, "C 2p": 43, "N 2p": 5, "H 1s": 1, "the rest": 2}, "states_at_the_fermi_level_per_eV_per_atom_of_its_element": {"C 2p": 0.048, "H 1s": 0.002, "N 2p": 0.024, "S 3p": 0.18}}, "structure": {"cell": {"a": 7.179, "b": 8.407, "c": 12.32, "alpha": 100.69, "beta": 99.28, "gamma": 90.77}, "sites": [["C", "2i", 0.0326, 0.0609, 0.0455], ["C", "2i", 0.1159, 0.3368, 0.1789], ["C", "2i", 0.1415, 0.5162, 0.2134], ["C", "2i", 0.1615, 0.2246, 0.2435], ["C", "2i", 0.1914, 0.8509, 0.5381], ["C", "2i", 0.2147, 0.6292, 0.6318], ["C", "2i", 0.2443, 0.2557, 0.3651], ["C", "2i", 0.2409, 0.7979, 0.6405], ["C", "2i", 0.2904, 0.1645, 0.6926], ["C", "2i", 0.3139, 0.8933, 0.7452], ["C", "2i", 0.4132, 0.1166, 0.884], ["C", "2i", 0.4595, 0.9899, 0.9436], ["C", "2i", 0.4597, 0.1817, 0.6358], ["H", "2i", 0.0113, 0.5754, 0.1878], ["H", "2i", 0.2107, 0.1547, 0.4039], ["H", "2i", 0.1801, 0.5517, 0.3039], ["H", "2i", 0.1623, 0.1186, 0.6346], ["H", "2i", 0.1898, 0.365, 0.4094], ["H", "2i", 0.2529, 0.5609, 0.174], ["H", "2i", 0.2604, 0.2803, 0.741], ["H", "2i", 0.3983, 0.2715, 0.3769], ["H", "2i", 0.4146, 0.7784, 0.3021], ["H", "2i", 0.4337, 0.2716, 0.5825], ["H", "2i", 0.4889, 0.0672, 0.5848], ["N", "2i", 0.1519, 0.8835, 0.45], ["N", "2i", 0.1876, 0.4901, 0.6204], ["N", "2i", 0.3329, 0.0557, 0.7728], ["S", "2i", 0.0257, 0.2635, 0.039], ["S", "2i", 0.1243, 0.0226, 0.1764], ["S", "2i", 0.3987, 0.7995, 0.858], ["S", "2i", 0.437, 0.3143, 0.9383]], "relaxed_in": "r²SCAN+rVV10", "starting_structure": "a measured one from the Crystallography Open Database"}, "ground_state": {"method": "r²SCAN+rVV10", "program": "our DFT code", "energy_above_hull_meV_per_atom": 279, "magnetic_order": "none"}, "notes_on_the_results": {"notes": ["Within 1.5 eV of the Fermi level the density of states, per eV and atom and averaged over about 0.1 eV, is highest (0.25) at −1.30 eV. It stays above half of that from −2.12 to −1.18 eV, which reaches beyond those 1.5 eV. Unaveraged, it is under 0.002, as in a gap or a very light band, from about +0.38 to +1.67 eV.", "The remaining notes are on the crystal's structure and ground state.", "Its volume ends 5% smaller than in the measured structure from which it began. The calculation leaves out thermal and zero-point expansion.", "The ground state's bands, in r²SCAN+rVV10, touch or overlap only slightly, and that functional can close a real gap."]}, "run_times": {"this_property": ["Our DFT code, r²SCAN+rVV10 single point with density of states (62 atoms, 75 k-points, 480-point k-mesh for the density of states): 7.7 min on 16 vCPUs (Intel Xeon)."]}}